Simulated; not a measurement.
{"formula": "Ti6In2O", "space_group": "C2/m", "property": "surface energy and work function", "of": {"face": "(1 1 0)", "termination": "TiIn, with 2 Ti at 0.80 Å beneath it as cut"}, "method": {"name": "r²SCAN on a slab", "program": "dft", "known_error": "In our r²SCAN tests on four faces of Fe and Ni, work functions were 0.25 to 1.0 eV too low, and Fe's mean surface energy matched measurement; other magnets' are untested."}, "notes": ["The slab was started in the crystal's magnetic order, and no other was tried at the face.", "The surface stress is rough: in our test on one face of a metal, it went from 0.8 to 1.9 N/m with the mesh and the thickness.", "The moments are sizes, for each element's outermost atoms, however deep those lie. Each is within a sphere whose radius is about 0.4 of its atom's shortest bond, so a change in that bond at the face changes the value by that alone.", "The cut breaks 27.8 Ti–In (2.92 to 3.00 Å) and 13.9 Ti–Ti (2.93 to 3.04 Å) bonds per nm², for the two new faces together.", "The slab is bare and stoichiometric. A learned potential (PET-OMat) chose its cut and starting positions, from which r²SCAN relaxed it. A reconstruction may have been missed, and no other thickness was tried.", "The remaining notes are on the crystal's structure and ground state.", "r²SCAN can give a metal moments that are too large, or that the real one lacks, and can choose the wrong order."], "structure": {"cell": {"a": 10.444, "b": 5.845, "c": 4.804, "beta": 90.88}, "sites": [["Ti", "4i", 0.1685, 0, 0.2482], ["Ti", "8j", 0.0764, 0.2495, 0.7352], ["In", "4i", 0.3293, 0, 0.756], ["O", "2a", 0, 0, 0]], "relaxed_in": "r²SCAN", "starting_structure": "a calculated one from the Open Quantum Materials Database", "slab": {"atoms": 27, "thickness_A": 15.3, "surface_cell": {"a": 4.8, "b": 5.98, "gamma": 90.8}}}, "values": {"surface_energy_J_per_m2": 1.7, "work_function_eV": 4.26, "tensile_surface_stress_averaged_over_directions_N_per_m": 2.1, "outer_atoms_move_out_from_slab_middle_A": {"Ti": -0.01, "In": 0.09}, "moment_within_spheres_of_topmost_atoms_μB": {"Ti": 0.47}, "their_moment_within_spheres_in_the_crystal_μB": {"Ti": 0.51}}, "ground_state": {"method": "r²SCAN", "program": "dft", "energy_above_hull_meV_per_atom": 0, "magnetic_order": "antiferromagnetic"}, "run_times": {"this_property": ["The learned potential PET-OMat, first guess at the structure, which DFT may not use (9 atoms): 7 s on 4 vCPUs (Intel Xeon).", "The learned potential PET-OMat, screening and relaxations of candidate slabs, 3 runs (at most 96 atoms): from 56 s (1 face) to 2.9 min (14 faces) on 16 vCPUs (AMD EPYC), summing to 5.0 min.", "r²SCAN relaxation in a fixed cell (18 atoms, 56 k-points, spin-polarised, cell with vacuum, 5 steps): 3.1 min on 4 vCPUs (AMD EPYC 9R45).", "r²SCAN relaxation in a fixed cell (27 atoms, 56 k-points, spin-polarised, cell with vacuum, 5 steps): 5.0 min on 16 vCPUs (Intel Xeon 6975P-C).", "r²SCAN relaxation in a fixed cell, 2 runs (spin-polarised, cell with vacuum): 10 s (27 atoms, 49 k-points, 5 steps) and 39 s (54 atoms, 28 k-points, 7 steps) on one H100 GPU.", "r²SCAN single point (18 atoms, 120 k-points, spin-polarised, cell with vacuum): 4.8 min on 4 vCPUs (AMD EPYC 9R45).", "r²SCAN single point, 5 runs (spin-polarised): from 99 s (9 atoms, 1,400 k-points) to 7.8 min (54 atoms, 60 k-points, cell with vacuum) on 16 vCPUs, summing to 18 min.", "r²SCAN single point, 2 runs (spin-polarised): 8 s (9 atoms, 1,560 k-points) and 14 s (27 atoms, 120 k-points, cell with vacuum) on one H100 GPU.", "Together these used 8.1 vCPU-hours and 71 s of an H100.", "These runs were for 4 cuts of its faces together."]}}